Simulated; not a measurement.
{"formula": "Ag", "space_group": "P6_3/mmc", "property": "phonon spectrum", "method": {"name": "harmonic phonons by finite displacements in r²SCAN", "program": "The DFT code for the forces and phonopy 4.13 for the interpolation, with our own scripts for the force constants and sums", "known_error": "In our tests on crystals that r²SCAN makes metals without moments, the entropy at 298 K was typically 2% from the measured one and at worst 13% too low (13 crystals), the highest optical frequency at Γ, without any longitudinal shift, typically 4% and at worst 14% (14), and the zone's boundary wasn't tested."}, "notes": ["The force constants are from frozen waves at 12 distinct wavevectors, on a superlattice that is at least 11 Å across.", "The electrons are smeared by 0.15 eV, which weakens any anomaly that comes from the Fermi surface.", "The sums over the modes are given whether or not the crystal survives to each temperature, and leave out anharmonicity, thermal expansion and the electrons' part.", "The k-points can move a metal's low modes far: in our tests a denser mesh raised one by half in one metal, and made a large imaginary one real in another.", "An instability that the Fermi surface causes between the calculated wavevectors could be missed, as could a weak one to a uniform strain.", "The Debye temperature is that of a Debye spectrum with the same mean frequency, and can lie far from the usual one, which rests on the sound waves.", "The dispersion's lines are in the reciprocal axes of the conventional cell, and run from Γ up to the wave that doubles the primitive cell. A point with * is interpolated, which is least sure for the lowest branches, and can make a real mode imaginary."], "values": {"has_imaginary_modes": false, "highest_frequency_cm-1": 163, "optical_frequencies_at_gamma_cm-1": [65, 65, 163], "frequencies_at_zone_boundary_cm-1": {"A": [47, 47, 47, 47, 120, 120], "M": [73, 82, 107, 124, 146, 159], "L": [90, 90, 92, 92, 162, 162]}, "dispersion_cm-1": {"(ζ, 0, 0)": {"ζ = 0": [0, 0, 0, 65, 65, 163], "ζ = 1/8*": [26, 27, 60, 73, 84, 159], "ζ = 1/4": [50, 52, 89, 108, 119, 148], "ζ = 3/8*": [67, 73, 102, 133, 136, 148], "ζ = 1/2": [73, 82, 107, 124, 146, 159]}, "(ζ, ζ, 0)": {"ζ = 0": [0, 0, 0, 65, 65, 163], "ζ = 1/6*": [61, 67, 91, 121, 124, 143], "ζ = 1/4": [86, 97, 113, 124, 136, 145], "ζ = 1/3*": [106, 106, 116, 129, 129, 142], "ζ = 1/2": [73, 82, 107, 124, 146, 159]}, "(0, 0, ζ)": {"ζ = 0": [0, 0, 0, 65, 65, 163], "ζ = 1/8*": [14, 14, 35, 64, 64, 161], "ζ = 1/4": [26, 26, 61, 61, 68, 152], "ζ = 3/8*": [38, 38, 55, 55, 96, 139], "ζ = 1/2": [47, 47, 47, 47, 120, 120]}}, "density_of_states": {"bin_width_cm-1": 10, "percent_of_modes": [0, 0, 1, 1, 2, 3, 6, 10, 14, 10, 10, 8, 6, 5, 13, 9, 1]}, "mean_frequency_cm-1": 105, "debye_temperature_of_the_mean_frequency_K": 202, "widest_gap_cm-1": 0, "zero_point_energy_meV_per_atom": 19.6, "vibrational_free_energy_meV_per_atom": {"50 K": 19, "100 K": 12, "200 K": -16, "298 K": -56, "600 K": -222, "1000 K": -502}, "vibrational_entropy_J_per_K_mol_atoms": {"50 K": 6.7, "100 K": 18.4, "200 K": 33.9, "298 K": 43.5, "600 K": 60.7, "1000 K": 73.4}, "isochoric_heat_capacity_J_per_K_mol_atoms": {"50 K": 12.6, "100 K": 20.5, "200 K": 23.7, "298 K": 24.4, "600 K": 24.8, "1000 K": 24.9}, "isochoric_specific_heat_at_298_K_J_per_g_K": 0.226, "mean_on_site_force_constant_N_per_m": {"Ag": 77}, "rms_displacement_along_one_axis_at_298_K_Å": {"Ag": 0.099}, "rms_displacement_along_one_axis_at_0_K_Å": {"Ag": 0.041}, "rms_displacement_by_axis_at_298_K_Å": {"Ag": {"c": 0.097, "perpendicular to c": 0.1}}}, "measured": ["Measured on Ag (phase not stated): Debye temperature 225 K (bulk value, not surface).", "Measured on Ag (Fm-3m): Debye temperature 225 K (compiled low-temperature limit).", "Measured on Ag (Fm-3m): heat capacity 6 cal/(mol K) (293 K, Cp).", "Measured on Ag (Fm-3m): heat capacity 25.3 J/(mol K) (bulk).", "Measured on Ag (Fm-3m): heat capacity 25.6 J/(mol K) (ordinary temperatures).", "Measured on Ag (Fm-3m): standard entropy 42.6 J/(mol K) (298.15 K, evaluated compilation).", "Measured on Ag (native silver, Fm-3m): standard entropy 42.55 J/(mol K) (298 K).", "Measured on Ag (Fm-3m): standard entropy 42.56 J/(mol K) (298.15 K)."], "structure": {"cell": {"a": 2.898, "c": 4.764}, "sites": [["Ag", "2c", "1/3", "2/3", 0.25]], "relaxed_in": "r²SCAN", "starting_structure": "a measured one from the Crystallography Open Database"}, "ground_state": {"method": "r²SCAN", "program": "dft", "energy_above_hull_meV_per_atom": 4, "magnetic_order": "none"}, "notes_on_the_results": {"notes": ["The zone's boundary is listed only where a wave doubles the cell. The softest mode there moves the atoms mostly perpendicular to c.", "The spectrum has no gap wider than 6 cm⁻¹.", "The remaining notes are on the crystal's structure and ground state.", "r²SCAN puts another form of this element lower, and its energy above the hull is measured from that."]}, "run_times": {"this_property": ["r²SCAN single point (2 atoms, 9,216 k-points): 16 s on 4 vCPUs (AMD EPYC).", "r²SCAN single point, 15 runs: from 15 s (2 atoms, 9,216 k-points) to 1.8 min (8 atoms, 2,304 k-points) on 16 vCPUs (AMD EPYC), summing to 18 min.", "phonopy, phonon spectrum and thermal properties from given force constants (2 atoms): 2 s on 4 vCPUs (AMD EPYC).", "phonopy, phonon density of states from given force constants (2 atoms): 1 s on 4 vCPUs (AMD EPYC).", "phonopy, phonon dispersion from given force constants (2 atoms): 1 s on 4 vCPUs (AMD EPYC).", "Together these used 4.9 vCPU-hours."]}}